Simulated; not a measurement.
{"material": "amorphous SiSnO₄ on Ga₂AsSb", "family": "amorphous insulators on silicon, germanium and other cubic channels", "design": {"channel": "Ga2AsSb", "host": "Sn", "guest": "Si", "share": 0.5, "nitrogen": 0}, "what": "one cell of amorphous SiSnO₄", "formula": "Sn19O76Si19", "method": "Quenched from the melt with the learned potential PET-MAD, which also gave the vibrations, and relaxed with its cell in r²SCAN (our DFT code). The gap with vibrations is from one snapshot, so its difference from the gap at rest is noisy. A gap is at Γ. It passes over one filled level for every 20 anions, and up to as many empty ones that are spread over fewer than ten atoms. The optical permittivity is from r²SCAN in VASP.", "check_against_measurements": {"summary": "This method failed its check, against internal photoemission from one group on 12 channels and photoemission from seven groups on silicon. Between channels, a change in the insulator's conduction edge over the channel's valence edge was 0.68 eV off (root mean square), where 0.5 was allowed and predicting no change gives 0.70. A change of insulator was 0.69 eV off for electrons, against 0.64, and 0.87 for holes, against 0.92. Without silica, both were about twice as far off as predicting no change. Against internal photoemission, the conduction edges of insulators other than silica lay 0.5 eV too low on silicon, on average, and 0.5 eV too high on germanium. Barriers for holes were 0.7 eV too high on average, and Al₂O₃'s and HfO₂'s on silicon 0.9 to 2.3 eV too high. Nine of the alloy channels weren't compared, SiGe among them. The channel's gap, which the barrier for electrons subtracts, is unchecked, as are the density, the permittivity and the bonds.", "properties": {}}, "caveats": ["By our own rule, a cell is partly crystallised if its cations' strongest Bragg peak is over half a perfect crystal's. Glassy ones have 0.15 to 0.4 of it, and some lie between.", "The hybrid's gaps of these glasses can miss those of real films by about 2 eV either way. Silica's is 9.9 eV against a measured 8.9 (Afanas'ev and Stesmans, 2000)."], "quench_ps": 14.1, "partly_crystallised": false, "density_g_cm3": 3.761, "optical_permittivity_zz": 2.648, "gap_ev": {"r2scan": 2.703, "hse06": 3.801, "dielectric_dependent_pbe0": 5.822, "dielectric_dependent_pbe0_with_vibrations": 5.552}, "cations": {"Si": {"anions_around": 4.0, "median_bond_angstrom": 1.624}, "Sn": {"anions_around": 5.053, "median_bond_angstrom": 2.001}}, "largest_force_left_ev_angstrom": 0.044, "structure_from_learned_potential": {"lattice_angstrom": [[12.011, 0.0, 0.0], [0.0, 12.011, 0.0], [0.0, 0.0, 12.011]], "sites_fractional": [["Si", 0.7922, 0.6546, 0.9016], ["O", 0.2411, 0.5341, 0.8826], ["O", 0.5824, 0.857, 0.7301], ["O", 0.2572, 0.2084, 0.5891], ["O", 0.3452, 0.213, 0.0826], ["O", 0.8531, 0.775, 0.8882], ["Si", 0.8657, 0.8597, 0.4921], ["Si", 0.5816, 0.3512, 0.2298], ["O", 0.5783, 0.4203, 0.114], ["Sn", 0.1438, 0.8017, 0.4948], ["O", 0.2673, 0.5198, 0.1069], ["O", 0.5767, 0.0618, 0.8705], ["Sn", 0.369, 0.4626, 0.8063], ["O", 0.7789, 0.1779, 0.5738], ["O", 0.3687, 0.3006, 0.7864], ["O", 0.0147, 0.2876, 0.3258], ["O", 0.6695, 0.8431, 0.1915], ["Sn", 0.0921, 0.0138, 0.0627], ["O", 0.7652, 0.6618, 0.2548], ["O", 0.9863, 0.9248, 0.9821], ["Sn", 0.4448, 0.7192, 0.3964], ["Si", 0.9349, 0.4857, 0.0014], ["O", 0.7205, 0.5813, 0.4795], ["O", 0.0203, 0.0972, 0.1816], ["Si", 0.7932, 0.3316, 0.8851], ["Sn", 0.2969, 0.6755, 0.6602], ["O", 0.2352, 0.9689, 0.1222], ["O", 0.4207, 0.8884, 0.3017], ["O", 0.7872, 0.7914, 0.577], ["O", 0.5388, 0.2586, 0.9689], ["O", 0.4247, 0.0519, 0.6936], ["O", 0.667, 0.4144, 0.3118], ["O", 0.8943, 0.7648, 0.1056], ["O", 0.7508, 0.0477, 0.1855], ["Sn", 0.558, 0.7039, 0.7997], ["Sn", 0.4606, 0.9336, 0.8293], ["O", 0.1735, 0.8597, 0.347], ["O", 0.5859, 0.6691, 0.6239], ["O", 0.3485, 0.8421, 0.711], ["Si", 0.0779, 0.1682, 0.2806], ["Si", 0.5694, 0.3881, 0.9837], ["O", 0.731, 0.654, 0.025], ["Sn", 0.4714, 0.1182, 0.0144], ["O", 0.1428, 0.7242, 0.641], ["O", 0.8692, 0.988, 0.544], ["O", 0.4049, 0.1008, 0.2467], ["Sn", 0.3633, 0.9478, 0.5797], ["Si", 0.1967, 0.4811, 0.9967], ["O", 0.8201, 0.3609, 0.756], ["O", 0.301, 0.7171, 0.4931], ["Si", 0.6881, 0.1251, 0.2756], ["Si", 0.6826, 0.9555, 0.1155], ["Sn", 0.2739, 0.8479, 0.221], ["Sn", 0.0911, 0.4405, 0.3611], ["O", 0.8907, 0.5629, 0.9001], ["Si", 0.715, 0.7838, 0.3022], ["O", 0.4056, 0.0506, 0.4576], ["O", 0.4341, 0.3222, 0.5413], ["Sn", 0.4308, 0.2147, 0.6635], ["Sn", 0.9037, 0.21, 0.4546], ["Si", 0.8759, 0.8501, 0.9983], ["O", 0.2123, 0.3486, 0.9799], ["Sn", 0.7968, 0.4834, 0.3774], ["O", 0.1672, 0.5712, 0.2964], ["O", 0.1476, 0.1421, 0.9788], ["O", 0.4718, 0.8393, 0.5159], ["O", 0.0661, 0.5012, 0.0188], ["O", 0.829, 0.3647, 0.4955], ["O", 0.61, 0.4468, 0.6126], ["O", 0.7548, 0.2011, 0.8885], ["O", 0.2007, 0.1468, 0.3488], ["O", 0.8067, 0.8563, 0.3681], ["O", 0.5596, 0.0006, 0.0877], ["O", 0.6915, 0.4072, 0.9289], ["O", 0.4572, 0.3438, 0.2792], ["O", 0.6245, 0.2239, 0.2072], ["Sn", 0.3269, 0.2451, 0.2667], ["O", 0.2518, 0.3625, 0.3646], ["O", 0.6993, 0.628, 0.811], ["Sn", 0.7249, 0.331, 0.6284], ["O", 0.5936, 0.0438, 0.3345], ["O", 0.8987, 0.3591, 0.9677], ["O", 0.6505, 0.9923, 0.5502], ["O", 0.985, 0.8069, 0.481], ["O", 0.4867, 0.4734, 0.9203], ["O", 0.9475, 0.5201, 0.3418], ["O", 0.4159, 0.6243, 0.7663], ["O", 0.6135, 0.7625, 0.3891], ["O", 0.4942, 0.5717, 0.4569], ["O", 0.014, 0.0921, 0.3883], ["O", 0.7521, 0.0461, 0.738], ["O", 0.4926, 0.7968, 0.9186], ["Si", 0.6021, 0.5614, 0.54], ["Si", 0.4604, 0.0199, 0.3373], ["O", 0.6095, 0.2205, 0.7145], ["O", 0.1694, 0.2508, 0.1784], ["O", 0.1238, 0.4398, 0.5206], ["O", 0.3581, 0.6816, 0.2565], ["Si", 0.7604, 0.0456, 0.6033], ["O", 0.764, 0.9242, 0.0129], ["Si", 0.8184, 0.6535, 0.1286], ["Si", 0.2449, 0.6167, 0.1987], ["Sn", 0.6291, 0.8284, 0.5703], ["Si", 0.215, 0.2342, 0.0471], ["O", 0.1956, 0.9627, 0.556], ["O", 0.0185, 0.206, 0.5742], ["O", 0.3028, 0.4991, 0.6505], ["O", 0.3679, 0.0251, 0.9282], ["Si", 0.6725, 0.131, 0.8075], ["O", 0.1997, 0.7271, 0.135], ["O", 0.8811, 0.5336, 0.1178], ["Sn", 0.2744, 0.3742, 0.535], ["Sn", 0.1401, 0.1168, 0.5096], ["O", 0.7789, 0.1792, 0.3546]]}, "structure_after_r2scan": {"lattice_angstrom": [[11.952, 0.083, -0.353], [0.083, 11.687, -0.129], [-0.353, -0.129, 12.672]], "sites_fractional": [["Si", 0.7942, 0.6624, 0.9205], ["O", 0.2544, 0.5415, 0.8785], ["O", 0.5947, 0.8557, 0.7438], ["O", 0.26, 0.213, 0.5918], ["O", 0.3692, 0.2042, 0.0773], ["O", 0.8357, 0.7934, 0.9124], ["Si", 0.8545, 0.8501, 0.4955], ["Si", 0.572, 0.3719, 0.2234], ["O", 0.5772, 0.4236, 0.1066], ["Sn", 0.1327, 0.7999, 0.4911], ["O", 0.2883, 0.5265, 0.0942], ["O", 0.5891, 0.062, 0.8616], ["Sn", 0.3729, 0.459, 0.8043], ["O", 0.798, 0.1792, 0.5909], ["O", 0.3898, 0.2956, 0.7764], ["O", 0.9953, 0.2743, 0.3246], ["O", 0.6803, 0.8518, 0.1907], ["Sn", 0.0998, 0.0277, 0.0657], ["O", 0.7839, 0.6638, 0.2515], ["O", 0.9954, 0.9279, 0.9899], ["Sn", 0.4461, 0.7175, 0.3909], ["Si", 0.9551, 0.493, 0.0029], ["O", 0.7071, 0.5861, 0.4799], ["O", 0.013, 0.1065, 0.1703], ["Si", 0.8016, 0.3403, 0.8887], ["Sn", 0.3044, 0.6667, 0.6451], ["O", 0.2323, 0.956, 0.1295], ["O", 0.3949, 0.8873, 0.312], ["O", 0.7946, 0.783, 0.5872], ["O", 0.5512, 0.2655, 0.9565], ["O", 0.431, 0.0404, 0.679], ["O", 0.6681, 0.4315, 0.2979], ["O", 0.9058, 0.7742, 0.1143], ["O", 0.7341, 0.0664, 0.2187], ["Sn", 0.5595, 0.698, 0.8038], ["Sn", 0.4633, 0.9367, 0.8158], ["O", 0.1452, 0.8445, 0.3465], ["O", 0.597, 0.6674, 0.6363], ["O", 0.3626, 0.8304, 0.6968], ["Si", 0.0254, 0.1354, 0.2938], ["Si", 0.5798, 0.3972, 0.9811], ["O", 0.7431, 0.6512, 0.0376], ["Sn", 0.487, 0.1225, 0.9943], ["O", 0.147, 0.7102, 0.6215], ["O", 0.869, 0.9804, 0.5498], ["O", 0.3661, 0.1092, 0.2679], ["Sn", 0.3686, 0.924, 0.5667], ["Si", 0.2188, 0.4841, 0.986], ["O", 0.8183, 0.3746, 0.7666], ["O", 0.3115, 0.7482, 0.4959], ["Si", 0.6539, 0.1362, 0.2958], ["Si", 0.6907, 0.9721, 0.1314], ["Sn", 0.246, 0.8367, 0.2328], ["Sn", 0.0852, 0.4203, 0.3522], ["O", 0.9029, 0.5793, 0.9142], ["Si", 0.7031, 0.7731, 0.2921], ["O", 0.3827, 0.0459, 0.4627], ["O", 0.4411, 0.3128, 0.5371], ["Sn", 0.4416, 0.2079, 0.6561], ["Sn", 0.8819, 0.2041, 0.4535], ["Si", 0.8819, 0.8649, 0.0171], ["O", 0.2479, 0.3495, 0.9617], ["Sn", 0.7919, 0.4866, 0.3887], ["O", 0.1662, 0.5196, 0.2621], ["O", 0.1602, 0.1466, 0.9822], ["O", 0.5026, 0.8397, 0.5023], ["O", 0.0884, 0.4982, 0.007], ["O", 0.8267, 0.369, 0.505], ["O", 0.6135, 0.4441, 0.6117], ["O", 0.7654, 0.2062, 0.8855], ["O", 0.1495, 0.1039, 0.3474], ["O", 0.769, 0.8423, 0.3894], ["O", 0.5694, 0.0121, 0.0828], ["O", 0.7055, 0.4155, 0.9428], ["O", 0.4453, 0.3901, 0.2638], ["O", 0.5877, 0.2323, 0.2223], ["Sn", 0.3328, 0.2698, 0.2509], ["O", 0.244, 0.321, 0.3732], ["O", 0.7032, 0.6266, 0.8295], ["Sn", 0.7346, 0.3333, 0.6359], ["O", 0.564, 0.0467, 0.3414], ["O", 0.9141, 0.365, 0.9648], ["O", 0.6541, 0.9979, 0.5697], ["O", 0.9718, 0.7948, 0.4717], ["O", 0.4987, 0.4836, 0.9121], ["O", 0.9417, 0.5097, 0.3494], ["O", 0.4248, 0.6137, 0.751], ["O", 0.5882, 0.719, 0.3234], ["O", 0.4799, 0.577, 0.4783], ["O", 0.9326, 0.0754, 0.3609], ["O", 0.7705, 0.0447, 0.744], ["O", 0.4859, 0.7986, 0.905], ["Si", 0.5992, 0.5626, 0.5478], ["Si", 0.4312, 0.0228, 0.3455], ["O", 0.6207, 0.2171, 0.7111], ["O", 0.1976, 0.2833, 0.1542], ["O", 0.1405, 0.4585, 0.4972], ["O", 0.3367, 0.6707, 0.2705], ["Si", 0.7724, 0.0455, 0.616], ["O", 0.7855, 0.9569, 0.0462], ["Si", 0.8384, 0.6564, 0.1353], ["Si", 0.2389, 0.5989, 0.1928], ["Sn", 0.6399, 0.8306, 0.5981], ["Si", 0.2406, 0.2418, 0.0389], ["O", 0.1954, 0.956, 0.5533], ["O", 0.0236, 0.1965, 0.544], ["O", 0.2983, 0.4891, 0.6504], ["O", 0.3756, 0.0356, 0.907], ["Si", 0.6848, 0.1306, 0.8052], ["O", 0.1752, 0.7119, 0.1459], ["O", 0.9138, 0.5399, 0.1181], ["Sn", 0.2817, 0.3722, 0.5278], ["Sn", 0.1573, 0.1154, 0.5027], ["O", 0.7261, 0.1997, 0.3887]]}, "run_times": ["r²SCAN and HSE06 on the channel's crystal in our DFT code (8 atoms): 91 s on 16 vCPUs (AMD EPYC).", "melt, quench and vibrations of the glass with PET-MAD, 6 runs (114 atoms): 2,376 to 2,597 s each on 4 vCPUs (AMD EPYC).", "r²SCAN relaxation of the glass in our DFT code, 6 runs (114 atoms): 171 to 1,532 s each on 16 vCPUs (AMD EPYC, Intel Xeon).", "levels of the glass in our DFT code, once with HSE06 and twice with dielectric-dependent PBE0, 6 runs (114 atoms): 334 to 746 s each on 16 vCPUs (AMD EPYC, Intel Xeon).", "melt and quench of the insulator on the channel with PET-MAD, 10 runs (256 atoms): 455 to 1,346 s each on 16 vCPUs (AMD EPYC, Intel Xeon).", "r²SCAN relaxation of the stack in our DFT code, 10 runs (256 atoms): 299 to 738 s each on 16 vCPUs (AMD EPYC, Intel Xeon)."]}